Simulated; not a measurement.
{"material": "amorphous P₂O₅ on Ge", "family": "amorphous insulators on silicon, germanium and other cubic channels", "design": {"channel": "Ge", "host": "P", "guest": null, "share": 0.1, "nitrogen": 0}, "what": "one periodic stack of amorphous P₂O₅ and Ge(001), with two interfaces", "formula": "Ge88O111P38", "method": "A stack is periodic, with two abrupt interfaces on Ge(001), and has no native oxide, interlayer, hydrogen or fixed charge. The insulator has just enough extra anions to take the electrons of the faces' cut bonds. The insulator was melted and quenched between the faces by the learned potential PET-MAD, with every mass set to 25 u, under restraints that keep the channel whole, its back bonds free of anions, the anions apart and the film unpolarised. Then r²SCAN relaxed it for up to about eight steps at one k-point, with the channel's inner planes held, and lined up the two sides by the potentials at their atoms. The insulator's edges are medians over 6 cells of the glass alone, which PET-MAD quenched and r²SCAN relaxed. They are from PBE0 with 1/ε∞ of exact exchange, in one snapshot of PET-MAD's zero-point and 300 K vibrations. The channel's edges are HSE06's at r²SCAN's lattice, with the valence edge raised as spin–orbit coupling raises r²SCAN's. The code is our DFT code, but for the channel's lattice and spin–orbit shift and the glass's ε∞, which are VASP's.", "check_against_measurements": {"summary": "This method failed its check, against internal photoemission from one group on 12 channels and photoemission from seven groups on silicon. Between channels, a change in the insulator's conduction edge over the channel's valence edge was 0.68 eV off (root mean square), where 0.5 was allowed and predicting no change gives 0.70. A change of insulator was 0.69 eV off for electrons, against 0.64, and 0.87 for holes, against 0.92. Without silica, both were about twice as far off as predicting no change. Against internal photoemission, the conduction edges of insulators other than silica lay 0.5 eV too low on silicon, on average, and 0.5 eV too high on germanium. Barriers for holes were 0.7 eV too high on average, and Al₂O₃'s and HfO₂'s on silicon 0.9 to 2.3 eV too high. Nine of the alloy channels weren't compared, SiGe among them. The channel's gap, which the barrier for electrons subtracts, is unchecked, as are the density, the permittivity and the bonds.", "properties": {}}, "caveats": ["The potential feels no long-range field, and it sets where the ions near the interface end up, and so the interface's dipole. Melting eight pairs again in r²SCAN moved their mean barriers by up to 0.7 eV, and the standard errors leave that out.", "A stack has a gap if r²SCAN gives it over 0.3 eV at its one k-point. The others are averaged in, and the mean is unsound if they are the majority.", "By our own rule, a cell is partly crystallised if its cations' strongest Bragg peak is over half a perfect crystal's. Glassy ones have 0.15 to 0.4 of it, and some lie between.", "The hybrid's gaps of these glasses can miss those of real films by about 2 eV either way. Silica's is 9.9 eV against a measured 8.9 (Afanas'ev and Stesmans, 2000)."], "this_stack": {"electron_barrier_ev": 5.134, "hole_barrier_ev": 3.156, "r2scan_gap_at_one_k_point_ev": 0.427}, "mean_of_all_stacks": {"electron_barrier_ev": null, "hole_barrier_ev": null, "percent_with_a_gap": 20.0}, "partly_crystallised": false, "strongest_bragg_peak_of_the_cations": 0.296, "mean_atom_of_the_channel_faces": {"bonds_to_insulator_anions": 2.125, "bonds_to_insulator_cations": 0.0, "bonds_along_the_face": 0.125, "share_with_under_four_bonds": 0.0}, "largest_force_left_ev_angstrom": 0.764, "quench_ps": 14.7, "structure_from_learned_potential": {"lattice_angstrom": [[11.361, 0.0, 0.0], [0.0, 11.361, 0.0], [0.0, 0.0, 35.402]], "sites_fractional": [["Ge", 0.9821, 0.9821, 0.3954], ["Ge", 0.2701, 0.2583, 0.3991], ["Ge", 0.9823, 0.4735, 0.3949], ["Ge", 0.2637, 0.7809, 0.3986], ["Ge", 0.4815, 0.9718, 0.4012], ["Ge", 0.7619, 0.2981, 0.4118], ["Ge", 0.4613, 0.4723, 0.4047], ["Ge", 0.7846, 0.757, 0.3975], ["Ge", 0.1303, 0.3684, 0.3599], ["Ge", 0.3825, 0.12, 0.361], ["Ge", 0.1292, 0.8842, 0.3568], ["Ge", 0.3699, 0.6245, 0.3641], ["Ge", 0.6192, 0.3798, 0.3645], ["Ge", 0.8584, 0.1365, 0.3664], ["Ge", 0.6322, 0.8699, 0.3632], ["Ge", 0.8765, 0.6152, 0.3562], ["Ge", 0.9956, 0.2439, 0.3226], ["Ge", 0.2554, 0.0055, 0.3194], ["Ge", 0.0041, 0.749, 0.3202], ["Ge", 0.2497, 0.5014, 0.3215], ["Ge", 0.5047, 0.2492, 0.3224], ["Ge", 0.75, 0.0031, 0.3226], ["Ge", 0.5019, 0.7467, 0.3232], ["Ge", 0.7431, 0.4961, 0.3204], ["Ge", 0.125, 0.125, 0.2808], ["Ge", 0.375, 0.375, 0.2808], ["Ge", 0.125, 0.625, 0.2808], ["Ge", 0.375, 0.875, 0.2808], ["Ge", 0.625, 0.125, 0.2808], ["Ge", 0.875, 0.375, 0.2808], ["Ge", 0.625, 0.625, 0.2808], ["Ge", 0.875, 0.875, 0.2808], ["Ge", 0.0, 0.0, 0.2407], ["Ge", 0.25, 0.25, 0.2407], ["Ge", 0.0, 0.5, 0.2407], ["Ge", 0.25, 0.75, 0.2407], ["Ge", 0.5, 0.0, 0.2407], ["Ge", 0.75, 0.25, 0.2407], ["Ge", 0.5, 0.5, 0.2407], ["Ge", 0.75, 0.75, 0.2407], ["Ge", 0.125, 0.375, 0.2006], ["Ge", 0.375, 0.125, 0.2006], ["Ge", 0.125, 0.875, 0.2006], ["Ge", 0.375, 0.625, 0.2006], ["Ge", 0.625, 0.375, 0.2006], ["Ge", 0.875, 0.125, 0.2006], ["Ge", 0.625, 0.875, 0.2006], ["Ge", 0.875, 0.625, 0.2006], ["Ge", 0.0, 0.25, 0.1605], ["Ge", 0.25, 0.0, 0.1605], ["Ge", 0.0, 0.75, 0.1605], ["Ge", 0.25, 0.5, 0.1605], ["Ge", 0.5, 0.25, 0.1605], ["Ge", 0.75, 0.0, 0.1605], ["Ge", 0.5, 0.75, 0.1605], ["Ge", 0.75, 0.5, 0.1605], ["Ge", 0.125, 0.125, 0.1203], ["Ge", 0.375, 0.375, 0.1203], ["Ge", 0.125, 0.625, 0.1203], ["Ge", 0.375, 0.875, 0.1203], ["Ge", 0.625, 0.125, 0.1203], ["Ge", 0.875, 0.375, 0.1203], ["Ge", 0.625, 0.625, 0.1203], ["Ge", 0.875, 0.875, 0.1203], ["Ge", 0.0013, 0.0081, 0.0781], ["Ge", 0.2504, 0.2472, 0.0794], ["Ge", 0.004, 0.4997, 0.0804], ["Ge", 0.2506, 0.7454, 0.0804], ["Ge", 0.5033, 0.007, 0.0783], ["Ge", 0.7656, 0.2434, 0.0809], ["Ge", 0.4986, 0.5024, 0.0792], ["Ge", 0.7446, 0.7504, 0.0788], ["Ge", 0.1214, 0.3678, 0.0406], ["Ge", 0.372, 0.1225, 0.0359], ["Ge", 0.1299, 0.8749, 0.0418], ["Ge", 0.3791, 0.632, 0.0381], ["Ge", 0.6435, 0.3791, 0.0444], ["Ge", 0.8789, 0.1245, 0.0325], ["Ge", 0.6227, 0.8816, 0.037], ["Ge", 0.8758, 0.6238, 0.0408], ["Ge", 0.0066, 0.2709, 0.9835], ["Ge", 0.2895, 0.949, 0.0023], ["Ge", 0.9698, 0.7857, 0.0062], ["Ge", 0.2735, 0.4774, 0.0052], ["Ge", 0.4226, 0.2454, 0.9765], ["Ge", 0.7556, 0.9778, 0.9875], ["Ge", 0.4571, 0.7973, 0.9994], ["Ge", 0.7681, 0.4853, 0.9971], ["O", 0.8086, 0.9552, 0.5523], ["O", 0.5919, 0.9, 0.7056], ["O", 0.1105, 0.5269, 0.6843], ["O", 0.1923, 0.0303, 0.5571], ["O", 0.6388, 0.8749, 0.773], ["O", 0.3746, 0.3531, 0.4207], ["O", 0.2475, 0.9308, 0.8886], ["P", 0.6045, 0.815, 0.9258], ["O", 0.5825, 0.4215, 0.7206], ["P", 0.2793, 0.2365, 0.7096], ["O", 0.2972, 0.414, 0.786], ["P", 0.1282, 0.6167, 0.4549], ["O", 0.9301, 0.5525, 0.789], ["O", 0.2815, 0.6601, 0.5615], ["P", 0.7656, 0.6123, 0.9175], ["P", 0.6722, 0.9065, 0.6695], ["O", 0.2756, 0.7732, 0.9419], ["O", 0.8896, 0.8957, 0.9816], ["P", 0.8982, 0.0388, 0.577], ["O", 0.8241, 0.7692, 0.4611], ["O", 0.5558, 0.261, 0.948], ["P", 0.1174, 0.4681, 0.9396], ["P", 0.2519, 0.9657, 0.5233], ["P", 0.153, 0.1432, 0.7725], ["P", 0.0769, 0.4194, 0.7033], ["O", 0.0584, 0.7033, 0.5588], ["O", 0.1986, 0.0149, 0.7833], ["O", 0.0032, 0.9446, 0.577], ["P", 0.5513, 0.9775, 0.8592], ["O", 0.1376, 0.0383, 0.6282], ["P", 0.2148, 0.1348, 0.9445], ["O", 0.9211, 0.1519, 0.5603], ["O", 0.7247, 0.1228, 0.9619], ["O", 0.691, 0.8144, 0.5172], ["P", 0.5189, 0.2977, 0.7107], ["O", 0.0415, 0.6932, 0.8437], ["O", 0.7545, 0.9979, 0.4259], ["O", 0.5222, 0.7548, 0.9548], ["O", 0.825, 0.3795, 0.7535], ["O", 0.8527, 0.9828, 0.7427], ["O", 0.0192, 0.6901, 0.9689], ["P", 0.6556, 0.5499, 0.4507], ["O", 0.93, 0.0576, 0.8944], ["O", 0.2012, 0.8369, 0.5242], ["O", 0.2994, 0.1407, 0.6835], ["O", 0.504, 0.1558, 0.5238], ["O", 0.2173, 0.5274, 0.4619], ["P", 0.1913, 0.7487, 0.5606], ["O", 0.1682, 0.3736, 0.9173], ["O", 0.7399, 0.5945, 0.961], ["O", 0.5862, 0.9671, 0.5524], ["O", 0.3838, 0.9634, 0.5271], ["O", 0.3834, 0.3299, 0.7133], ["O", 0.6772, 0.7089, 0.7274], ["O", 0.7012, 0.2019, 0.4501], ["P", 0.8658, 0.3505, 0.6559], ["O", 0.9082, 0.3516, 0.4161], ["O", 0.3707, 0.8766, 0.42], ["O", 0.0139, 0.4293, 0.9669], ["O", 0.2643, 0.1965, 0.7528], ["O", 0.0147, 0.252, 0.8669], ["P", 0.802, 0.7191, 0.7073], ["P", 0.5799, 0.805, 0.7392], ["O", 0.7574, 0.3931, 0.6796], ["O", 0.5784, 0.0826, 0.8813], ["O", 0.6726, 0.7074, 0.8211], ["O", 0.2163, 0.0192, 0.4857], ["P", 0.9254, 0.4353, 0.772], ["P", 0.1208, 0.1064, 0.4629], ["P", 0.6268, 0.4394, 0.6774], ["O", 0.6885, 0.6145, 0.4907], ["P", 0.2298, 0.8146, 0.9049], ["O", 0.8542, 0.0263, 0.6183], ["O", 0.4216, 0.0712, 0.5896], ["O", 0.7754, 0.5082, 0.8944], ["O", 0.5217, 0.5262, 0.4506], ["P", 0.6949, 0.9488, 0.5293], ["O", 0.392, 0.3936, 0.9855], ["O", 0.227, 0.6039, 0.8131], ["O", 0.0433, 0.1502, 0.7519], ["O", 0.5547, 0.1875, 0.7274], ["O", 0.9615, 0.2341, 0.9354], ["O", 0.5538, 0.3209, 0.6664], ["P", 0.6698, 0.2426, 0.9708], ["O", 0.0333, 0.8739, 0.7716], ["O", 0.1472, 0.412, 0.8407], ["O", 0.4636, 0.7584, 0.7445], ["O", 0.5332, 0.8671, 0.8941], ["O", 0.8795, 0.6999, 0.9146], ["O", 0.0598, 0.5703, 0.9135], ["O", 0.6913, 0.8978, 0.9448], ["O", 0.0538, 0.1791, 0.4886], ["P", 0.7743, 0.7223, 0.4963], ["O", 0.2003, 0.818, 0.8117], ["P", 0.1671, 0.7021, 0.8361], ["O", 0.2458, 0.7136, 0.8734], ["O", 0.6771, 0.6418, 0.42], ["O", 0.843, 0.2081, 0.6571], ["P", 0.0114, 0.6933, 0.9257], ["O", 0.889, 0.7623, 0.7388], ["O", 0.968, 0.3343, 0.8056], ["O", 0.7195, 0.0399, 0.6718], ["O", 0.2099, 0.1656, 0.4356], ["O", 0.6766, 0.1585, 0.6092], ["O", 0.8674, 0.6878, 0.5268], ["O", 0.9888, 0.4979, 0.5332], ["P", 0.1141, 0.9244, 0.8049], ["O", 0.7601, 0.3443, 0.9664], ["P", 0.1314, 0.9715, 0.594], ["P", 0.2815, 0.4719, 0.8224], ["O", 0.2057, 0.5397, 0.9643], ["P", 0.997, 0.6227, 0.5274], ["O", 0.7057, 0.0295, 0.4947], ["O", 0.1848, 0.8408, 0.5942], ["O", 0.7857, 0.8318, 0.6803], ["O", 0.6231, 0.8788, 0.6328], ["O", 0.678, 0.9271, 0.8413], ["O", 0.3588, 0.4779, 0.8552], ["O", 0.6697, 0.707, 0.9065], ["O", 0.2264, 0.0081, 0.9591], ["O", 0.1557, 0.2053, 0.9769], ["P", 0.0012, 0.1608, 0.9009], ["O", 0.1525, 0.2094, 0.8129], ["O", 0.4571, 0.9529, 0.8325], ["O", 0.9161, 0.8423, 0.3995], ["O", 0.8424, 0.6146, 0.6882], ["O", 0.7259, 0.4385, 0.4485], ["O", 0.9687, 0.3492, 0.6849], ["O", 0.0598, 0.6722, 0.4913], ["P", 0.7593, 0.1189, 0.6377], ["O", 0.8827, 0.4005, 0.6188], ["O", 0.1742, 0.7356, 0.4383], ["O", 0.0464, 0.4198, 0.746], ["O", 0.053, 0.0097, 0.4408], ["O", 0.0489, 0.9782, 0.8355], ["O", 0.6218, 0.2466, 0.0126], ["O", 0.0757, 0.7984, 0.9101], ["O", 0.0181, 0.5775, 0.4319], ["O", 0.8362, 0.85, 0.8016], ["O", 0.6058, 0.5479, 0.6574], ["O", 0.1408, 0.1336, 0.9084], ["P", 0.6773, 0.068, 0.4507], ["P", 0.0722, 0.3074, 0.8307], ["O", 0.5443, 0.0409, 0.4448], ["P", 0.6999, 0.8281, 0.8114], ["O", 0.1726, 0.3172, 0.7002], ["P", 0.473, 0.0684, 0.5522], ["P", 0.8975, 0.8814, 0.7627], ["O", 0.336, 0.1893, 0.9373]]}, "structure_after_r2scan": {"lattice_angstrom": [[11.361, 0.0, 0.0], [0.0, 11.361, 0.0], [0.0, 0.0, 35.402]], "sites_fractional": [["Ge", 0.9832, 0.9841, 0.3936], ["Ge", 0.2638, 0.2625, 0.3957], ["Ge", 0.9708, 0.472, 0.3984], ["Ge", 0.263, 0.776, 0.3975], ["Ge", 0.4734, 0.9713, 0.3992], ["Ge", 0.7706, 0.2705, 0.4004], ["Ge", 0.4614, 0.4646, 0.4042], ["Ge", 0.7737, 0.7707, 0.4001], ["Ge", 0.1241, 0.379, 0.3604], ["Ge", 0.3772, 0.1213, 0.3599], ["Ge", 0.1307, 0.8823, 0.3566], ["Ge", 0.3712, 0.6203, 0.3644], ["Ge", 0.6205, 0.3777, 0.3642], ["Ge", 0.8683, 0.1275, 0.3599], ["Ge", 0.6275, 0.8737, 0.362], ["Ge", 0.8671, 0.6191, 0.3613], ["Ge", 0.0001, 0.2492, 0.3209], ["Ge", 0.2537, 0.0042, 0.3183], ["Ge", 0.9995, 0.7456, 0.3216], ["Ge", 0.2493, 0.5022, 0.3207], ["Ge", 0.5041, 0.2495, 0.3215], ["Ge", 0.7462, 0.0001, 0.3204], ["Ge", 0.5006, 0.746, 0.3227], ["Ge", 0.744, 0.498, 0.3209], ["Ge", 0.125, 0.125, 0.2808], ["Ge", 0.375, 0.375, 0.2808], ["Ge", 0.125, 0.625, 0.2808], ["Ge", 0.375, 0.875, 0.2808], ["Ge", 0.625, 0.125, 0.2808], ["Ge", 0.875, 0.375, 0.2808], ["Ge", 0.625, 0.625, 0.2808], ["Ge", 0.875, 0.875, 0.2808], ["Ge", 0.0, 0.0, 0.2407], ["Ge", 0.25, 0.25, 0.2407], ["Ge", 0.0, 0.5, 0.2407], ["Ge", 0.25, 0.75, 0.2407], ["Ge", 0.5, 0.0, 0.2407], ["Ge", 0.75, 0.25, 0.2407], ["Ge", 0.5, 0.5, 0.2407], ["Ge", 0.75, 0.75, 0.2407], ["Ge", 0.125, 0.375, 0.2006], ["Ge", 0.375, 0.125, 0.2006], ["Ge", 0.125, 0.875, 0.2006], ["Ge", 0.375, 0.625, 0.2006], ["Ge", 0.625, 0.375, 0.2006], ["Ge", 0.875, 0.125, 0.2006], ["Ge", 0.625, 0.875, 0.2006], ["Ge", 0.875, 0.625, 0.2006], ["Ge", 0.0, 0.25, 0.1605], ["Ge", 0.25, 0.0, 0.1605], ["Ge", 0.0, 0.75, 0.1605], ["Ge", 0.25, 0.5, 0.1605], ["Ge", 0.5, 0.25, 0.1605], ["Ge", 0.75, 0.0, 0.1605], ["Ge", 0.5, 0.75, 0.1605], ["Ge", 0.75, 0.5, 0.1605], ["Ge", 0.125, 0.125, 0.1203], ["Ge", 0.375, 0.375, 0.1203], ["Ge", 0.125, 0.625, 0.1203], ["Ge", 0.375, 0.875, 0.1203], ["Ge", 0.625, 0.125, 0.1203], ["Ge", 0.875, 0.375, 0.1203], ["Ge", 0.625, 0.625, 0.1203], ["Ge", 0.875, 0.875, 0.1203], ["Ge", 0.9992, 0.0064, 0.0782], ["Ge", 0.2492, 0.2462, 0.0805], ["Ge", 0.0008, 0.5011, 0.081], ["Ge", 0.2481, 0.7469, 0.0812], ["Ge", 0.5025, 0.0069, 0.0785], ["Ge", 0.7606, 0.2469, 0.081], ["Ge", 0.4966, 0.5045, 0.079], ["Ge", 0.7431, 0.7489, 0.0789], ["Ge", 0.1145, 0.3628, 0.0436], ["Ge", 0.366, 0.1201, 0.037], ["Ge", 0.1242, 0.8702, 0.0414], ["Ge", 0.3721, 0.631, 0.0381], ["Ge", 0.6459, 0.3877, 0.0439], ["Ge", 0.8682, 0.1218, 0.0347], ["Ge", 0.617, 0.8761, 0.0377], ["Ge", 0.8743, 0.6228, 0.0404], ["Ge", 0.9945, 0.2566, 0.9926], ["Ge", 0.2872, 0.9444, 0.0048], ["Ge", 0.9689, 0.7779, 0.004], ["Ge", 0.2568, 0.4777, 0.0088], ["Ge", 0.4002, 0.2453, 0.9787], ["Ge", 0.7509, 0.9773, 0.9916], ["Ge", 0.4502, 0.7957, 0.0002], ["Ge", 0.7732, 0.4833, 0.9934], ["O", 0.7963, 0.9634, 0.5481], ["O", 0.5747, 0.8648, 0.7019], ["O", 0.0838, 0.4814, 0.6927], ["O", 0.1923, 0.0726, 0.5486], ["O", 0.6041, 0.86, 0.7713], ["O", 0.3695, 0.3494, 0.4203], ["O", 0.2483, 0.9168, 0.8917], ["P", 0.601, 0.8247, 0.9275], ["O", 0.5328, 0.3856, 0.7292], ["P", 0.2334, 0.1913, 0.7188], ["O", 0.2785, 0.3699, 0.8056], ["P", 0.1268, 0.616, 0.4555], ["O", 0.9527, 0.5345, 0.8002], ["O", 0.2601, 0.7064, 0.573], ["P", 0.7546, 0.6174, 0.915], ["P", 0.66, 0.864, 0.6669], ["O", 0.2782, 0.7643, 0.947], ["O", 0.8896, 0.9008, 0.9876], ["P", 0.8672, 0.0681, 0.5716], ["O", 0.8252, 0.7631, 0.4543], ["O", 0.5327, 0.2552, 0.9507], ["P", 0.0789, 0.4574, 0.9485], ["P", 0.2487, 0.9949, 0.5173], ["P", 0.1077, 0.1083, 0.7838], ["P", 0.0423, 0.3769, 0.7117], ["O", 0.0431, 0.7538, 0.5559], ["O", 0.1587, 0.982, 0.795], ["O", 0.9932, 0.0109, 0.5642], ["P", 0.5572, 0.9985, 0.8607], ["O", 0.1165, 0.1144, 0.6165], ["P", 0.1941, 0.1201, 0.9496], ["O", 0.844, 0.1837, 0.557], ["O", 0.7014, 0.1215, 0.9666], ["O", 0.6882, 0.8297, 0.507], ["P", 0.4708, 0.2603, 0.72], ["O", 0.0294, 0.6679, 0.8638], ["O", 0.7477, 0.9894, 0.4265], ["O", 0.5173, 0.7615, 0.9556], ["O", 0.8009, 0.401, 0.7638], ["O", 0.8274, 0.9406, 0.7406], ["O", 0.9879, 0.6828, 0.9649], ["P", 0.6462, 0.5776, 0.4446], ["O", 0.9057, 0.0274, 0.9072], ["O", 0.2041, 0.8668, 0.5247], ["O", 0.2591, 0.0881, 0.6964], ["O", 0.5141, 0.1758, 0.5347], ["O", 0.2273, 0.5394, 0.4623], ["P", 0.1755, 0.7956, 0.5639], ["O", 0.1299, 0.3512, 0.9324], ["O", 0.7411, 0.5969, 0.9594], ["O", 0.5727, 0.9617, 0.547], ["O", 0.3806, 0.0031, 0.5168], ["O", 0.3338, 0.2893, 0.7207], ["O", 0.6565, 0.6831, 0.7317], ["O", 0.6977, 0.2017, 0.4423], ["P", 0.824, 0.3223, 0.6659], ["O", 0.9022, 0.341, 0.4152], ["O", 0.3667, 0.8743, 0.4196], ["O", 0.969, 0.4236, 0.9747], ["O", 0.2142, 0.1674, 0.7631], ["O", 0.9678, 0.2245, 0.8766], ["P", 0.7781, 0.6768, 0.7095], ["P", 0.5552, 0.7804, 0.738], ["O", 0.7118, 0.3516, 0.6899], ["O", 0.613, 0.0927, 0.8821], ["O", 0.6166, 0.7093, 0.8257], ["O", 0.2039, 0.0274, 0.4781], ["P", 0.9127, 0.4262, 0.7821], ["P", 0.1031, 0.1188, 0.4599], ["P", 0.5816, 0.3988, 0.6864], ["O", 0.6846, 0.6231, 0.4878], ["P", 0.2291, 0.8038, 0.91], ["O", 0.8453, 0.0323, 0.6135], ["O", 0.404, 0.0429, 0.5874], ["O", 0.7538, 0.5128, 0.892], ["O", 0.5244, 0.5187, 0.4492], ["P", 0.6841, 0.9574, 0.5243], ["O", 0.3725, 0.3936, 0.988], ["O", 0.1968, 0.5653, 0.8259], ["O", 0.9961, 0.1078, 0.7643], ["O", 0.5071, 0.1537, 0.7388], ["O", 0.9366, 0.21, 0.9463], ["O", 0.5091, 0.2796, 0.6759], ["P", 0.6492, 0.2424, 0.973], ["O", 0.0029, 0.8391, 0.7756], ["O", 0.1089, 0.3769, 0.8535], ["O", 0.4382, 0.7338, 0.7416], ["O", 0.5337, 0.8874, 0.8973], ["O", 0.8686, 0.7016, 0.9094], ["O", 0.034, 0.5475, 0.9174], ["O", 0.6922, 0.8963, 0.949], ["O", 0.0542, 0.1935, 0.4891], ["P", 0.7708, 0.7289, 0.4909], ["O", 0.162, 0.7775, 0.8179], ["P", 0.15, 0.6717, 0.8474], ["O", 0.2427, 0.6977, 0.8796], ["O", 0.6292, 0.693, 0.4226], ["O", 0.8082, 0.1791, 0.664], ["P", 0.0003, 0.6833, 0.9204], ["O", 0.8722, 0.7221, 0.7387], ["O", 0.9309, 0.3125, 0.8148], ["O", 0.7211, 0.9906, 0.6697], ["O", 0.1777, 0.1722, 0.4278], ["O", 0.6427, 0.1265, 0.6156], ["O", 0.8646, 0.709, 0.5216], ["O", 0.9896, 0.5321, 0.5424], ["P", 0.073, 0.8836, 0.8119], ["O", 0.736, 0.344, 0.9649], ["P", 0.1156, 0.0347, 0.5851], ["P", 0.2472, 0.4329, 0.8399], ["O", 0.1678, 0.5348, 0.9711], ["P", 0.9966, 0.6508, 0.5289], ["O", 0.6903, 0.0495, 0.4927], ["O", 0.1563, 0.9015, 0.5923], ["O", 0.7652, 0.781, 0.6793], ["O", 0.6123, 0.8405, 0.6297], ["O", 0.6636, 0.9292, 0.8368], ["O", 0.3082, 0.4483, 0.8758], ["O", 0.6606, 0.716, 0.9072], ["O", 0.2236, 0.9932, 0.9609], ["O", 0.1329, 0.1709, 0.985], ["P", 0.9702, 0.1361, 0.9114], ["O", 0.1071, 0.175, 0.8241], ["O", 0.4491, 0.9917, 0.8389], ["O", 0.9111, 0.8487, 0.3954], ["O", 0.8109, 0.5663, 0.6928], ["O", 0.7405, 0.5001, 0.4305], ["O", 0.9224, 0.3216, 0.6962], ["O", 0.0685, 0.6806, 0.4924], ["P", 0.739, 0.0903, 0.6397], ["O", 0.8405, 0.3755, 0.6293], ["O", 0.1554, 0.7307, 0.4329], ["O", 0.024, 0.3764, 0.755], ["O", 0.0189, 0.0272, 0.4418], ["O", 0.001, 0.9232, 0.843], ["O", 0.606, 0.2547, 0.0153], ["O", 0.0801, 0.7916, 0.9164], ["O", 0.0136, 0.5575, 0.4394], ["O", 0.7998, 0.8108, 0.7995], ["O", 0.5625, 0.5056, 0.6652], ["O", 0.1132, 0.1164, 0.915], ["P", 0.6699, 0.0701, 0.4474], ["P", 0.03, 0.2777, 0.8408], ["O", 0.5368, 0.0451, 0.4417], ["P", 0.6622, 0.8188, 0.8109], ["O", 0.1243, 0.2632, 0.7054], ["P", 0.4679, 0.0711, 0.5532], ["P", 0.8701, 0.8423, 0.7626], ["O", 0.3079, 0.1875, 0.9412]]}, "definitions": "The barrier for holes is the channel's valence edge less the insulator's, and that for electrons is the insulator's conduction edge less the channel's. By our own rule, the glass's valence edge passes over one filled level for every 20 anions, which in oxides usually puts it 0.2 to 0.7 eV under the highest, and with nitrogen can put it further. Its conduction edge passes over up to as many empty levels that are spread over fewer than ten atoms.", "notes_on_the_results": {"why_null": "Most of this design's stacks have no gap, so charge can cross their interfaces and pin the line-up. The mean barriers are left null, as are those of each stack with no gap."}, "run_times": ["r²SCAN and HSE06 on the channel's crystal in our DFT code (8 atoms): 44 s on 16 vCPUs (Intel Xeon).", "melt, quench and vibrations of the glass with PET-MAD, 6 runs (112 atoms): 2,227 to 4,585 s each on 4 vCPUs (AMD EPYC).", "r²SCAN relaxation of the glass in our DFT code, 6 runs (112 atoms): 419 to 1,302 s each on 16 vCPUs (AMD EPYC, Intel Xeon).", "levels of the glass in our DFT code, once with HSE06 and twice with dielectric-dependent PBE0, 6 runs (112 atoms): 231 to 445 s each on 16 vCPUs (AMD EPYC, Intel Xeon).", "melt and quench of the insulator on the channel with PET-MAD, 10 runs (237 atoms): 768 to 1,242 s each on 16 vCPUs (AMD EPYC, Intel Xeon).", "r²SCAN relaxation of the stack in our DFT code, 10 runs (237 atoms): 431 to 794 s each on 16 vCPUs (AMD EPYC, Intel Xeon)."]}